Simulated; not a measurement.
{"series": "Exchange of Cp in ZrCp2Me2 with a co-reactant, in the gas", "what_changes": "the co-reactant", "about": "These values are gathered from the members' own records, and the series may have further members that aren't given here. A pair of members is compared in the methods that have both. The methods disagree on it if two put it in opposite orders, each by more than any stated margin, and it's otherwise too close to tell if one is within that margin. Signs are counted likewise. A percentage is null where the mean size is within the margin. Agreement between methods doesn't show that they're right.", "quantities": [{"quantity": "the reaction's enthalpy at 298 K, in kJ/mol", "methods_and_checks": ["Single points, in Gaussian bases, on PBE0-D3(BJ) structures, with shared vibrational and spin–orbit terms. CCSD(T) is in a triple-zeta basis, with MP2's correction to quadruple zeta. A member may never have been made. The check that follows covers only the members that are marked as within it. On 30 measured exchange enthalpies (nearly all the mean, per ligand, of replacing all of a centre's halides, methyls or hydrides with HF or water), ωB97M-V is off by a mean of 5 kJ/mol (11%), and passes the marks that were set beforehand."], "members": [{"member": "HF, which leaves F on the centre and gives H–Cp", "ωB97M-V": -9.4, "PBE0-D3(BJ)": -8.1, "r²SCAN-D4": -21.2, "ωB97M(2)": 0.8, "CCSD(T)": 1.9}, {"member": "NH3, which leaves NH2 on the centre and gives H–Cp", "ωB97M-V": 110.9, "PBE0-D3(BJ)": 109.9, "r²SCAN-D4": 104.5, "ωB97M(2)": 119.9, "CCSD(T)": 114.4}, {"member": "H2O, which leaves OH on the centre and gives H–Cp", "ωB97M-V": 39.5, "PBE0-D3(BJ)": 41.1, "r²SCAN-D4": 31.3, "ωB97M(2)": 48.1, "CCSD(T)": 45.6}], "agreement": {"margin": 4.0, "all methods": {"on_each_member's_sign": {"agree": 2, "disagree": 0, "too_close_to_tell": 1}, "on_each_pair's_order": {"agree": 3, "disagree": 0}}, "PBE0-D3(BJ) against ωB97M-V": {"on_each_member's_sign": {"agree": 3, "disagree": 0}, "on_each_pair's_order": {"agree": 3, "disagree": 0}, "mean_difference": 0.633, "mean_absolute_difference_as_percent_of_the_mean_size": 2.4, "mean_absolute_difference_in_changes_between_members_as_percent_of_their_mean_size": 2.2}, "r²SCAN-D4 against ωB97M-V": {"on_each_member's_sign": {"agree": 3, "disagree": 0}, "on_each_pair's_order": {"agree": 3, "disagree": 0}, "mean_difference": -8.8, "mean_absolute_difference_as_percent_of_the_mean_size": 16.5, "mean_absolute_difference_in_changes_between_members_as_percent_of_their_mean_size": 4.5}, "ωB97M(2) against ωB97M-V": {"on_each_member's_sign": {"agree": 2, "disagree": 0, "too_close_to_tell": 1}, "on_each_pair's_order": {"agree": 3, "disagree": 0}, "mean_difference": 9.27, "mean_absolute_difference_as_percent_of_the_mean_size": 17.4, "mean_absolute_difference_in_changes_between_members_as_percent_of_their_mean_size": 1.3}, "CCSD(T) against ωB97M-V": {"on_each_member's_sign": {"agree": 2, "disagree": 0, "too_close_to_tell": 1}, "on_each_pair's_order": {"agree": 3, "disagree": 0}, "mean_difference": 6.97, "mean_absolute_difference_as_percent_of_the_mean_size": 13.1, "mean_absolute_difference_in_changes_between_members_as_percent_of_their_mean_size": 6.5}}}, {"quantity": "the saddle point's enthalpy over the separate reactants at 298 K, in kJ/mol", "methods_and_checks": ["Single points, in Gaussian bases, on PBE0-D3(BJ) structures, with shared vibrational and spin–orbit terms. CCSD(T) is in a triple-zeta basis, with MP2's correction to quadruple zeta. A member may never have been made. The check that follows covers only the members that are marked as within it. A check on 9 measured activation energies (of β-hydride elimination from alkyls of B, Al and Ga, and of the decay of SiH4, Si2H6 and GeH4) missed its marks, as only 5 gave a saddle in PBE0. With ωB97M-V added for such saddles, 9 of the same cases give one, and ωB97M-V is off by a mean of 10 kJ/mol (6.3%), and most on Si2H6, whose saddle lies under its products. Its changes between like molecules are 83% off, and too few are clear for a verdict. Any complex of the two reactants isn't calculated here. Where a Lewis acid meets a base such as NH3 or H2O, the barrier from their complex can be higher by 100 kJ/mol or more."], "members": [{"member": "HF, which leaves F on the centre and gives H–Cp", "ωB97M-V": 66.9, "PBE0-D3(BJ)": 62.0, "r²SCAN-D4": 44.0, "ωB97M(2)": 77.3, "CCSD(T)": 79.8}, {"member": "NH3, which leaves NH2 on the centre and gives H–Cp", "ωB97M-V": 154.2, "PBE0-D3(BJ)": 140.4, "r²SCAN-D4": 131.8, "ωB97M(2)": 162.2, "CCSD(T)": 158.0}, {"member": "H2O, which leaves OH on the centre and gives H–Cp", "ωB97M-V": 99.5, "PBE0-D3(BJ)": 91.1, "r²SCAN-D4": 76.5, "ωB97M(2)": 107.7, "CCSD(T)": 107.2}], "agreement": {"margin": 4.0, "all methods": {"on_each_member's_sign": {"agree": 3, "disagree": 0}, "on_each_pair's_order": {"agree": 3, "disagree": 0}}, "PBE0-D3(BJ) against ωB97M-V": {"on_each_member's_sign": {"agree": 3, "disagree": 0}, "on_each_pair's_order": {"agree": 3, "disagree": 0}, "mean_difference": -9.03, "mean_absolute_difference_as_percent_of_the_mean_size": 8.5, "mean_absolute_difference_in_changes_between_members_as_percent_of_their_mean_size": 10.2}, "r²SCAN-D4 against ωB97M-V": {"on_each_member's_sign": {"agree": 3, "disagree": 0}, "on_each_pair's_order": {"agree": 3, "disagree": 0}, "mean_difference": -22.8, "mean_absolute_difference_as_percent_of_the_mean_size": 21.3, "mean_absolute_difference_in_changes_between_members_as_percent_of_their_mean_size": 0.7}, "ωB97M(2) against ωB97M-V": {"on_each_member's_sign": {"agree": 3, "disagree": 0}, "on_each_pair's_order": {"agree": 3, "disagree": 0}, "mean_difference": 8.87, "mean_absolute_difference_as_percent_of_the_mean_size": 8.3, "mean_absolute_difference_in_changes_between_members_as_percent_of_their_mean_size": 2.7}, "CCSD(T) against ωB97M-V": {"on_each_member's_sign": {"agree": 3, "disagree": 0}, "on_each_pair's_order": {"agree": 3, "disagree": 0}, "mean_difference": 8.13, "mean_absolute_difference_as_percent_of_the_mean_size": 7.6, "mean_absolute_difference_in_changes_between_members_as_percent_of_their_mean_size": 10.4}}}]}